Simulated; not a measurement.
{"formula": "Zn2NpO2(PO4)2", "space_group": "C2/m", "property": "Bader charges", "method": {"name": "r²SCAN+U (U = 1 eV on Np), with Bader's analysis of the density", "program": "our DFT code", "known_error": "In our tests on over 100 crystals, our DFT code's and VASP's mean charges of an element differed by 0.01 e in the median, and by about 0.3 e at most, in perchlorates, where our DFT code's match a calculation with all the electrons."}, "notes": ["Sites are numbered by element in the order of the structure's list, and are given only where an element's atoms differ by 0.05 e or more.", "A Bader charge is not an oxidation state: in a salt it's usually smaller, and in an alloy it also counts how the atoms share the space.", "Our own script averages the atoms' charges, and gives any maximum of the density on a bond between two like atoms of a non-metal or metalloid to those atoms.", "The values leave out spin–orbit coupling.", "The remaining notes are on the crystal's structure and ground state.", "The ground state's moments on neptunium are the spins alone, without the orbital moments that spin–orbit coupling brings. The real moments on neptunium, and their order, may be quite different, or they may vanish.", "With spin–orbit coupling a gap in r²SCAN+U is usually too narrow, so it needn't be nearer the real one than the gap without.", "r²SCAN+U can choose the wrong magnetic order, or give one to a crystal that really has none."], "caution": "The crystal's structure or ground state is in some doubt; see the notes after the results.", "structure": {"cell": {"a": 13.935, "b": 5.699, "c": 5.129, "beta": 110.62}, "sites": [["Zn", "4e", 0.25, 0.25, 0], ["Np", "2a", 0, 0, 0], ["P", "4i", 0.3649, 0, 0.614], ["O", "4i", 0.1172, 0, 0.9131], ["O", "4i", 0.2861, 0, 0.7635], ["O", "4i", 0.3099, 0, 0.2961], ["O", "8j", 0.0683, 0.2794, 0.3048]], "relaxed_in": "r²SCAN+U (U = 1 eV on Np)", "starting_structure": "a guess, made by putting other elements into another crystal's structure, and relaxing or resizing it with learned potentials"}, "values": {"mean_charges_e": {"Zn": 1.46, "Np": 3.0, "P": 3.89, "O": -1.37}, "charges_of_unlike_sites_e": {"O1": -0.96, "O2": -1.5, "O3": -1.5, "O4": -1.45}, "mean_basin_volumes_Å3": {"Zn": 9.2, "Np": 14.5, "P": 2.8, "O": 15.2}}, "ground_state": {"method": "r²SCAN+U", "program": "our DFT code", "energy_above_hull_meV_per_atom": 0, "magnetic_order": "ferromagnetic", "kind_of_order_is_decided_in_this_method": false}, "notes_on_the_results": {"notes": ["The remaining notes are on the crystal's structure and ground state.", "The crystal's relaxation began in space group C2 with 15 atoms in the primitive cell, and ended within 0.03 Å of the higher symmetry of space group C2/m.", "The magnetic order is undecided, since the lowest states are too close to rank with confidence.", "The gap depends on the order: in r²SCAN+U and on the same k-points, another state, with opposed spins and no net moment, has a gap that is 0.14 eV wider."]}, "run_times": {"this_property": ["Our DFT code, r²SCAN+U single point with Bader charges (15 atoms, 224 k-points, spin-polarised): 28 s on 16 vCPUs (AMD EPYC)."]}}